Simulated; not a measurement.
{"formula": "Y2Pd4AlSn", "space_group": "P-3m1", "property": "relaxed structure and formation energy", "method": {"name": "r²SCAN", "program": "dft", "known_error": "On alloys and other crystals with few anions or none in our tests, it missed measured formation enthalpies by 0.05 eV per atom and volumes by 1.5% on average. Its competing phases and elements may have used any of our builds. Put on one zero, their energies agreed within 0.13 meV per atom in nine of ten, but about one magnetic run in fifty ended in another state."}, "notes": ["A learned potential took the relaxation's first steps, and DFT finished it. No distortion of lower symmetry was looked for, except any that an order of spins or orbitals brings, so the crystal may be unstable against one.", "The values with spin–orbit coupling rest on a further run, with no atom moved. All the others leave it out.", "The hull is built from a list of measured and predicted phases of these elements, in the same method. Most of those were relaxed by a learned potential and then loosely by DFT, which in a few left the potential's cell as it was.", "In our tests the cohesive energies of 22 transition metals missed by 0.4 eV per atom on average, and a compound carries its elements' errors in proportion.", "The states at the Fermi level are averaged over about 0.1 eV.", "A label such as Pd1 counts that element's sites, in the structure's order.", "The formation energy is relative to hcp Y (ferromagnetic in r²SCAN, unlike the real metal; the moments lower that metal by about 40 meV per Y atom), fcc Pd (ferromagnetic in r²SCAN, unlike the real metal; the moments lower that metal by about 10 meV per Pd atom), fcc Al and grey Sn.", "Our list of phases has no other structure of this formula, so none was compared.", "r²SCAN puts grey tin, the reference for Sn, about 0.1 eV per atom too far below white tin, the metal (against the real difference in Mehl et al., arXiv:2010.07168). So a metal's formation energy can be about 0.1 eV too high for each Sn atom, as our fit to measured intermetallics also finds, with a wide scatter. That changes its energy above the hull only where elemental Sn is a competing phase."], "structure": {"cell": {"a": 4.456, "c": 9.069}, "sites": [["Y", "2d", "1/3", "2/3", 0.2467], ["Pd", "2d", "1/3", "2/3", 0.5894], ["Pd", "2d", "1/3", "2/3", 0.9247], ["Al", "1a", 0, 0, 0], ["Sn", "1b", 0, 0, 0.5]], "relaxed_in": "r²SCAN", "before_relaxation": {"source": "a calculated one from the Open Quantum Materials Database", "space_group": "P-3m1", "cell": {"a": 4.468, "c": 9.072}, "sites": [["Y", "2d", "1/3", "2/3", 0.2463], ["Pd", "2d", "1/3", "2/3", 0.5884], ["Pd", "2d", "1/3", "2/3", 0.9225], ["Al", "1a", 0, 0, 0], ["Sn", "1b", 0, 0, 0.5]]}}, "values": {"formation_energy_eV_per_atom": -0.924, "energy_above_hull_meV_per_atom": 43, "cohesive_energy_eV_per_atom": 4.86, "band_gap_eV": 0.0, "states_at_fermi_level_per_eV_per_atom": 0.57, "unenhanced_sommerfeld_coefficient_mJ_per_K2_per_mol_of_atoms": 1.35, "density_g_per_cm3": 7.98, "volume_Å3_per_atom": 19.49, "magnetic_order": "none", "formation_energy_with_spin_orbit_eV_per_atom": -0.921, "band_gap_with_spin_orbit_eV": 0.0, "states_at_fermi_level_with_spin_orbit_per_eV_per_atom": 0.57, "dimensions_of_bonding": 3, "is_polar": false, "nearest_neighbours_Å": {"Pd–Al": 2.66, "Pd–Sn": 2.7, "Y–Pd": 2.92}, "neighbours": {"Y": "8 Pd at 2.92 to 3.11 Å, 3 Al at 3.41 Å and 3 Sn at 3.45 Å", "Pd1": "3 Sn at 2.70 Å, 4 Y (3 at 2.97 and 1 at 3.11 Å) and 4 Pd at 3.04 Å", "Pd2": "3 Al at 2.66 Å, 4 Pd (3 at 2.91 and 1 at 3.04 Å) and 4 Y (1 at 2.92 and 3 at 3.01 Å)", "Al": "6 Pd at 2.66 Å and 6 Y at 3.41 Å", "Sn": "6 Pd at 2.70 Å and 6 Y at 3.45 Å"}, "lowest_mixture_of_other_formulas": [{"formula": "YPdSn", "space_group": "Pnma", "share_of_atoms": 0.375, "formation_energy_eV_per_atom": -0.989, "structure_is_from": "the Materials Project"}, {"formula": "Y6Pd13Al4", "space_group": "Im-3m", "share_of_atoms": 0.314, "formation_energy_eV_per_atom": -0.953, "structure_is_by_analogy": true}, {"formula": "YPd5Al2", "space_group": "I4/mmm", "share_of_atoms": 0.273, "formation_energy_eV_per_atom": -0.957, "structure_is_from": "the Materials Project"}, {"formula": "Y4Pd12Al", "space_group": "Im-3m", "share_of_atoms": 0.039, "formation_energy_eV_per_atom": -0.935, "structure_is_by_analogy": true}], "energy_above_that_mixture_meV_per_atom": 43}, "notes_on_the_results": {"notes": ["No lower state came from starting with parallel spins."]}, "run_times": {"relaxation_and_ground_state": ["The learned potential PET-MAD, first guess at the structure, which DFT may not use (8 atoms): 15 s on 4 vCPUs (AMD EPYC).", "r²SCAN single point, 5 runs (8 atoms): from 9 s (243 k-points, light settings) to 18 s (726 k-points) on 4 vCPUs (AMD EPYC), summing to 66 s.", "r²SCAN relaxation, 2 runs (8 atoms, 4 steps): 11 s (300 k-points) and 11 s (726 k-points) on 16 vCPUs (AMD EPYC).", "r²SCAN single point with band energies (8 atoms, 375 k-points, bands at 208 k-points): 10 s on 16 vCPUs (AMD EPYC).", "r²SCAN single point with density of states (8 atoms, 196 k-points, 1,568-point k-mesh for the density of states): 10 s on 16 vCPUs (AMD EPYC).", "r²SCAN+SOC single point with density of states (8 atoms, 196 k-points, 1,568-point k-mesh for the density of states): 22 s on 16 vCPUs (AMD EPYC).", "Together these used 22 vCPU-minutes."]}}